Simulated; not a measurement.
{"formula": "ZrNiSn", "space_group": "F-43m", "property": "phonon spectrum", "method": {"name": "harmonic phonons by finite displacements in r²SCAN", "program": "The DFT code for the forces and phonopy 4.13 for the interpolation, with our own scripts for the force constants and sums", "known_error": "In our tests of r²SCAN on insulators without moments, the highest optical frequency at Γ, without any longitudinal shift, was typically 1.3% from the measured one (91 crystals) and the entropy at 298 K 1.2% (62), with nine in ten within about 6 and 4%, but one soft polar mode was 30% too low."}, "notes": ["The force constants are from frozen waves at 8 distinct wavevectors, on a superlattice that is at least 17 Å across.", "The LO–TO splitting is from Born charges and ε∞ found by perturbation theory with r²SCAN.", "The optical frequencies at Γ are without the shift of the longitudinal modes.", "The sums over the modes are given whether or not the crystal survives to each temperature, and leave out anharmonicity and thermal expansion.", "An instability between the calculated wavevectors could be missed, as could a weak one to a uniform strain.", "The Debye temperature is that of a Debye spectrum with the same mean frequency, and can lie far from the usual one, which rests on the sound waves.", "The dispersion's lines are in the reciprocal axes of the conventional cell, and run from Γ up to the wave that doubles the primitive cell. A point with * is interpolated, which is least sure for the lowest branches, and can make a real mode imaginary. At ζ = 0 the longitudinal modes have their shift for that direction.", "The values leave out spin–orbit coupling.", "The remaining notes are on the crystal's structure and ground state.", "In an intermetallic compound, boride, carbide or silicide of a transition metal, the gap in r²SCAN can be too wide as well as too narrow."], "caution": "The crystal's structure or ground state is in some doubt; see the notes after the results.", "values": {"has_imaginary_modes": false, "highest_frequency_cm-1": 256, "optical_frequencies_at_gamma_cm-1": [197, 197, 197, 226, 226, 226], "highest_longitudinal_frequency_at_gamma_cm-1": 256, "frequencies_at_zone_boundary_cm-1": {"X": [98, 110, 110, 176, 176, 226, 227, 227, 227], "L": [123, 123, 157, 166, 166, 204, 221, 221, 226]}, "dispersion_cm-1": {"(ζ, 0, 0)": {"ζ = 0": [0, 0, 0, 197, 197, 197, 226, 226, 256], "ζ = 1/4*": [40, 40, 77, 187, 196, 196, 227, 227, 255], "ζ = 1/2": [75, 75, 142, 157, 191, 191, 226, 226, 252], "ζ = 3/4*": [100, 100, 118, 182, 182, 195, 226, 226, 244], "ζ = 1": [98, 110, 110, 176, 176, 226, 227, 227, 227]}, "(ζ, ζ, 0)": {"ζ = 0": [0, 0, 0, 197, 197, 197, 226, 226, 256], "ζ = 1/4*": [56, 65, 100, 185, 188, 198, 224, 225, 253], "ζ = 1/2": [95, 122, 148, 163, 183, 198, 217, 222, 241], "ζ = 3/4*": [101, 125, 126, 165, 188, 208, 224, 226, 230], "ζ = 1": [98, 110, 110, 176, 176, 226, 227, 227, 227]}, "(ζ, ζ, ζ)": {"ζ = 0": [0, 0, 0, 197, 197, 197, 226, 226, 256], "ζ = 1/8*": [39, 39, 63, 195, 195, 195, 226, 226, 255], "ζ = 1/4": [75, 75, 117, 188, 188, 188, 224, 224, 250], "ζ = 3/8*": [107, 107, 151, 175, 175, 190, 222, 222, 238], "ζ = 1/2": [123, 123, 157, 166, 166, 204, 221, 221, 226]}}, "density_of_states": {"bin_width_cm-1": 20, "percent_of_modes": [0, 0, 1, 2, 4, 13, 9, 4, 12, 18, 7, 25, 5]}, "mean_frequency_cm-1": 175, "mean_frequency_by_element_cm-1": {"Zr": 176, "Ni": 200, "Sn": 149}, "debye_temperature_of_the_mean_frequency_K": 336, "widest_gap_cm-1": 0, "zero_point_energy_meV_per_atom": 32.6, "vibrational_free_energy_meV_per_atom": {"50 K": 32, "100 K": 29, "200 K": 13, "298 K": -15, "600 K": -142, "1000 K": -369}, "vibrational_entropy_J_per_K_mol_atoms": {"50 K": 2.1, "100 K": 9.1, "200 K": 22.2, "298 K": 31.2, "600 K": 48.1, "1000 K": 60.7}, "isochoric_heat_capacity_J_per_K_mol_atoms": {"50 K": 5.5, "100 K": 15.1, "200 K": 21.7, "298 K": 23.4, "600 K": 24.6, "1000 K": 24.8}, "isochoric_specific_heat_at_298_K_J_per_g_K": 0.261, "mean_on_site_force_constant_N_per_m": {"Zr": 179, "Ni": 145, "Sn": 171}, "rms_displacement_along_one_axis_at_298_K_Å": {"Zr": 0.064, "Ni": 0.068, "Sn": 0.065}, "rms_displacement_along_one_axis_at_0_K_Å": {"Zr": 0.034, "Ni": 0.039, "Sn": 0.033}}, "measured": ["Measured: Debye temperature 398 K (from elastic constants, speeds of sound)."], "structure": {"cell": {"a": 6.114}, "sites": [["Zr", "4a", 0, 0, 0], ["Ni", "4c", 0.25, 0.25, 0.25], ["Sn", "4b", 0.5, 0.5, 0.5]], "relaxed_in": "r²SCAN", "starting_structure": "a calculated one from the Materials Project"}, "ground_state": {"method": "r²SCAN", "program": "dft", "energy_above_hull_meV_per_atom": 0, "magnetic_order": "none"}, "notes_on_the_results": {"notes": ["The zone's boundary is listed only where a wave doubles the cell. The softest mode there has 59% of its kinetic energy on Sn and 41% on Zr, and moves the atoms mostly along the wavevector.", "The spectrum has no gap wider than 6 cm⁻¹.", "The remaining notes are on the crystal's structure and ground state.", "Learned potentials relaxed some other structures of this formula and put them higher, and DFT didn't calculate them, so one may still be lower."]}, "run_times": {"this_property": ["r²SCAN single point, 3 runs (3 atoms, 1,024 k-points): 7 to 25 s each on 4 vCPUs (AMD EPYC), summing to 55 s.", "r²SCAN single point, 21 runs: from 13 s (6 atoms, 512 k-points) to 40 s (12 atoms, 256 k-points) on 16 vCPUs (AMD EPYC), summing to 9.7 min.", "r²SCAN DFPT permittivity and Born charges with their ground state (3 atoms, 7×7×7 k-mesh, further k-points of its own for the field's response): 9 s on 4 vCPUs (Intel Xeon Platinum 8488C).", "phonopy, phonon spectrum and thermal properties from given force constants (3 atoms): 2 s on 4 vCPUs (Intel Xeon).", "phonopy, phonon density of states from given force constants (3 atoms): 2 s on 4 vCPUs (Intel Xeon).", "phonopy, phonon dispersion from given force constants (3 atoms): 2 s on 4 vCPUs (Intel Xeon).", "Together these used 2.7 vCPU-hours."]}}